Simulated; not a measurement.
{"formula": "BaTiF5", "space_group": "C2/c", "property": "effective masses", "method": {"name": "r²SCAN+U without spin–orbit coupling or phonons, as the bare bands' conductivity masses, averaged over each edge's carriers at 300 K", "program": "The DFT code and BoltzTraP2 26.3.1"}, "notes": ["A carrier's mass is the harmonic mean over directions.", "The distance to the next band is the least at one k-point, among the states within 0.1 eV of the edge.", "The moments are held in their order, which a real crystal may have lost at 300 K. Another order, even of nearly the same energy, can halve or double a heavy mass.", "Values are capped at 50 mₑ. A heavier mass is only rough, and the interpolation's noise can make it far too light.", "These masses can depend strongly on the U, and with the same U two codes differed by a quarter in one of our tests. Real carriers in such a crystal may hop as small polarons, which are left out.", "Coordinates of k are in the reciprocal axes of the conventional cell.", "The remaining notes are on the crystal's structure and ground state.", "In our tests on five chlorides and bromides, the gap in r²SCAN with a U was up to 1.5 eV too narrow. We have tested no fluoride, whose gap may be several eV too narrow.", "r²SCAN+U can choose the wrong magnetic order, or give one to a crystal that really has none.", "A U can give moments to a compound with one d electron that really has none, as it does the metal SrVO₃, and VO₂, whose ions really pair."], "caution": "Some of these results are doubtful; see the notes after them.", "values": {"electron_mass_mₑ": "over 50", "electron_masses_by_direction_mₑ": {"along c": 20, "normal to the bc plane": "over 50", "along b": "over 50"}, "electron_density_of_states_mass_mₑ": 24, "effective_density_of_conduction_states_at_300_K_per_cm3": 3e+21, "conduction_bottom_at": "zone-boundary point k = (1, 0, 0)", "distance_to_the_next_conduction_band_of_its_spin_eV": 0.06, "hole_mass_mₑ": "over 50", "hole_masses_by_direction_mₑ": {"along c": 41, "along b": "over 50", "normal to the bc plane": "over 50"}, "hole_density_of_states_mass_mₑ": 32, "effective_density_of_valence_states_at_300_K_per_cm3": 4.5e+21, "valence_top_at": "zone-boundary point k = (1, 0, −0.5)", "distance_to_the_next_valence_band_of_its_spin_eV": "over 3"}, "structure": {"cell": {"a": 9.796, "b": 7.132, "c": 8.162, "beta": 114.16}, "sites": [["Ba", "4e", 0, 0.4523, 0.25], ["Ti", "4a", 0, 0, 0], ["F", "4e", 0, 0.0615, 0.25], ["F", "8f", 0.0108, 0.2799, 0.9718], ["F", "8f", 0.2113, 0.017, 0.6058]], "relaxed_in": "r²SCAN+U (U = 1.4 eV on Ti)", "starting_structure": "a calculated one from the Alexandria database"}, "ground_state": {"method": "r²SCAN+U", "program": "dft", "energy_above_hull_meV_per_atom": 37, "magnetic_order": "antiferromagnetic"}, "notes_on_the_results": {"notes": ["Electrons, whose edge lies at the zone-boundary point k = (1, 0, 0): 19.5 mₑ along c, 350 normal to the bc plane and 610 along b, with a harmonic mean of 54. Their density-of-states mass, with all bands and valleys, is 24.2 mₑ. At the edge's own wavevector, the next band of its spin lies 0.20 eV higher. Among the states within 0.1 eV of the edge, that vertical distance falls to about 0.06 eV.", "Holes, whose edge lies at the zone-boundary point k = (1, 0, −0.5): 40.9 mₑ along c, 920 along b and 22000 normal to the bc plane, with a harmonic mean of 120. Their density-of-states mass, with all bands and valleys, is 31.6 mₑ. At the edge's own wavevector, the next band of its spin lies 4.42 eV lower. Among the states within 0.1 eV of the edge, that vertical distance falls to about 4.23 eV.", "The remaining notes are on the crystal's structure and ground state.", "The crystal lies 37 meV per atom above another structure of this formula, one from our own calculations in space group P2_12_12_1."], "on_the_method": {"known_error": "We have no test on magnets or on bands as narrow as its electrons' and holes', whose masses depend strongly on the functional and the U, and whose real carriers often hop as small polarons."}}, "run_times": {"this_property": ["r²SCAN+U single point with band energies, 5 runs (14 atoms, 144 k-points, spin-polarised): from 18 s (bands at 1 k-point) to 48 s (bands at 320 k-points) on 16 vCPUs (AMD EPYC), summing to 2.6 min.", "BoltzTraP2, band interpolation and Boltzmann transport (14 atoms, 6 bands, 123 irreducible k-points): 5 s on 4 vCPUs (AMD EPYC).", "Together these used 42 vCPU-minutes."]}}